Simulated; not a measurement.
{"formula": "La15Ni8O32", "space_group": "Cm", "property": "orbital make-up of the electronic states", "method": {"name": "r²SCAN+U (U = 2.4 eV on Ni), with Löwdin's projections of the states", "program": "our DFT code", "known_error": "In our tests on eleven compounds of Cr to Ni, VASP's U, which acts on other orbitals than our DFT code's, gave the d states 1 to 9 points more of the valence edge, in one made the lowest empty state another band's, and moved the d states' centre up by up to 0.4 eV and the anion's p down by up to 0.6 in the five where those were compared, while another choice of orbitals often changes a share by 10 to 60% of itself."}, "notes": ["Our DFT code projects the states on free atoms' orbitals, made orthogonal by Löwdin's method, and our own script averages over energy, so counts and shares are approximate.", "A shell's centre is the mean energy of the middle 80% of its filled states, over all its element's atoms, and its marks are the means around their 10% and 90% points. Its count includes its share of the bonds, so a formally empty shell has one too.", "What a shell has below the lowest energy that is counted, as in the 2s bands of N, O and F, is left out, so its count can be short.", "Energies are from the Fermi level, and states are counted down to −12 eV. A shell may have gaps between its marks, so its centre is a mean and needn't be a level. Weight in a distant band can pull a mark far out, and the centre too.", "The U lowers the filled states of the shell that it acts on and raises the empty ones, so these figures depend on its size.", "Densities of states are of both spins, and are converged to about 5%, except beside narrow peaks and in dips. Those at the Fermi level are averaged over about 0.1 eV, so beside a steep edge they take in its tail.", "The rest of the states lies in shells that aren't named, such as most elements' outer s, or in no orbital, as between the atoms. Most metals' empty p shells aren't projected on, so their neighbours' counts and shares take in part of that weight.", "The d shell of La is wide enough to take in part of the neighbours' states, so its weight in the filled states and at the Fermi level can be too high.", "The f shell of La is empty in the free atom, so its count is mixed in from other states, and its weight in the filled states and at the Fermi level depends much on the projection.", "The remaining notes are on the crystal's structure and ground state.", "r²SCAN+U can choose the wrong magnetic order, or give one to a crystal that really has none."], "caution": "The crystal's structure or ground state is in some doubt; see the notes after the results.", "values": {"filled_shells": {"La 5d": {"electrons_per_atom": 1.2, "centre_eV": -3.43, "lower_mark_eV": -5.4, "upper_mark_eV": -2.0}, "La 4f": {"electrons_per_atom": 0.2, "centre_eV": -2.56, "lower_mark_eV": -4.7, "upper_mark_eV": -1.5}, "Ni 3d": {"electrons_per_atom": 8.1, "centre_eV": -3.8, "lower_mark_eV": -6.0, "upper_mark_eV": -1.5}, "O 2p": {"electrons_per_atom": 4.9, "centre_eV": -3.03, "lower_mark_eV": -5.5, "upper_mark_eV": -1.5}}, "states_at_the_fermi_level_per_eV_per_atom": 0.083, "mean_states_per_eV_per_atom_in_ranges_from_the_fermi_level": {"−1.5 to 0 eV": 0.28, "−0.3 to 0 eV": 0.064, "0 to 0.3 eV": 0.054, "0 to 1.5 eV": 0.035}, "shares_at_the_fermi_level_percent": {"O 2p": 61, "Ni 3d": 31, "La 5d": 1, "La 4f": 1, "the rest": 5}, "states_at_the_fermi_level_per_eV_per_atom_of_its_element": {"La 5d": 0.004, "La 4f": 0.004, "Ni 3d": 0.17, "O 2p": 0.087}}, "structure": {"cell": {"a": 20.626, "b": 10.826, "c": 6.897, "beta": 104.82}, "sites": [["La", "2a", 0, 0, 0], ["La", "2a", 0.0684, 0, 0.5785], ["La", "2a", 0.2479, 0, 0.4948], ["La", "2a", 0.3247, 0, 0.0874], ["La", "2a", 0.5636, 0, 0.5947], ["La", "2a", 0.7496, 0, 0.5021], ["La", "2a", 0.8202, 0, 0.0833], ["La", "4b", 0.121, 0.2608, 0.2401], ["La", "4b", 0.195, 0.248, 0.8318], ["La", "4b", 0.3794, 0.2437, 0.7522], ["La", "4b", 0.4451, 0.2453, 0.3267], ["Ni", "2a", 0.1588, 0, 0.0409], ["Ni", "2a", 0.408, 0, 0.5485], ["Ni", "2a", 0.6591, 0, 0.0424], ["Ni", "2a", 0.9095, 0, 0.5417], ["Ni", "4b", 0.0334, 0.252, 0.7974], ["Ni", "4b", 0.2834, 0.2499, 0.296], ["O", "2a", 0.1146, 0, 0.2966], ["O", "2a", 0.1984, 0, 0.7673], ["O", "2a", 0.3523, 0, 0.779], ["O", "2a", 0.4442, 0, 0.294], ["O", "2a", 0.6286, 0, 0.334], ["O", "2a", 0.712, 0, 0.7934], ["O", "2a", 0.8687, 0, 0.8077], ["O", "2a", 0.9516, 0, 0.2799], ["O", "4b", 0.0759, 0.25, 0.5149], ["O", "4b", 0.0977, 0.1259, 0.908], ["O", "4b", 0.1032, 0.3697, 0.9012], ["O", "4b", 0.2224, 0.1262, 0.1606], ["O", "4b", 0.2239, 0.3746, 0.1631], ["O", "4b", 0.2385, 0.2511, 0.5474], ["O", "4b", 0.3316, 0.2465, 0.0298], ["O", "4b", 0.3447, 0.1259, 0.4196], ["O", "4b", 0.3472, 0.3726, 0.4187], ["O", "4b", 0.4705, 0.1311, 0.6513], ["O", "4b", 0.473, 0.3744, 0.6612], ["O", "4b", 0.4922, 0.2715, 0.0519]], "relaxed_in": "r²SCAN+U (U = 2.4 eV on Ni)", "starting_structure": "a calculated one from the Materials Project"}, "ground_state": {"method": "r²SCAN+U", "program": "our DFT code", "energy_above_hull_meV_per_atom": 24, "magnetic_order": "ferromagnetic", "kind_of_order_is_decided_in_this_method": false}, "notes_on_the_results": {"notes": ["Within 1.5 eV of the Fermi level the density of states, per eV and atom and averaged over about 0.1 eV, is highest (0.92) at the lower end of that range. Within 1.5 eV of the Fermi level it is lowest (0.021) at +0.90 eV.", "The remaining notes are on the crystal's structure and ground state.", "The magnetic order is undecided, since the lowest states are too close to rank with confidence.", "The electrons with a U may settle in several states, and this is the lowest that a search found in this cell.", "The ground state's Fermi level lies about 1.6 eV below a gap of about 0.3 eV, with 3 holes between them for every 55 atoms.", "The crystal comes out as a metal with its U, which suits insulators: a U favours moments, and an order of charges or orbitals that would open a gap can be missed."]}, "run_times": {"this_property": ["Our DFT code, r²SCAN+U single point with density of states (55 atoms, 96 k-points, 490-point k-mesh for the density of states, spin-polarised): 55 min on 16 vCPUs (AMD EPYC)."]}}